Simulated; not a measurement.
{"formula": "CeMnPuO6", "space_group": "P4_2nm", "property": "effective masses", "method": {"name": "r²SCAN+U without spin–orbit coupling or phonons, as the bare bands' conductivity masses, averaged over each edge's carriers at 300 K", "program": "The DFT code and BoltzTraP2 26.3.1", "known_error": "We have no test on magnets or on bands as narrow as its electrons', whose masses depend strongly on the functional and the U, and whose real carriers often hop as small polarons."}, "notes": ["A carrier's mass is the harmonic mean over directions.", "The distance to the next band is the least at one k-point, among the states within 0.1 eV of the edge.", "The masses are averaged over magnetic domains.", "A density-of-states mass is that of one band with both spins which would hold as many carriers.", "The moments are held in their order, which a real crystal may have lost at 300 K. Another order, even of nearly the same energy, can halve or double a heavy mass.", "These masses can depend strongly on the U, and with the same U two codes differed by a quarter in one of our tests. Real carriers in such a crystal may hop as small polarons, which are left out.", "In reality an actinide's 5f bands are much changed by spin–orbit coupling and by correlation, which are left out, so the figures for any edge that is made of them are only a rough guide.", "The remaining notes are on the crystal's structure and ground state.", "A partly filled 5f shell has several states in r²SCAN, and a calculation can end in one that is up to 0.1 eV per atom above the lowest, with another gap and another ranking of the magnetic orders.", "r²SCAN puts the filled 5f levels of plutonium too high and the empty ones too low, so the real gap may be much wider than r²SCAN's, as it was by 1.5 to 2 eV in our tests of three dioxides.", "r²SCAN+U can choose the wrong magnetic order, or give one to a crystal that really has none."], "caution": "Some of these results are doubtful; see the notes after them.", "structure": {"cell": {"a": 5.06, "c": 9.78}, "sites": [["Ce", "2a", 0, 0, 0], ["Mn", "2a", 0, 0, 0.327], ["Pu", "2a", 0, 0, 0.6568], ["O", "4c", 0.1768, 0.1768, 0.481], ["O", "4c", 0.1875, 0.1875, 0.8147], ["O", "4c", 0.1847, 0.1847, 0.1777]], "relaxed_in": "r²SCAN+U (U = 1 eV on Ce and 1.7 eV on Mn)", "starting_structure": "a calculated one from the Alexandria database"}, "values": {"electron_mass_mₑ": 36, "electron_masses_by_direction_mₑ": {"in the ab plane": 48, "along c": 24}, "electron_density_of_states_mass_mₑ": 22, "effective_density_of_conduction_states_at_300_K_per_cm3": 2.6e+21, "conduction_bottom_at": "Γ", "distance_to_the_next_conduction_band_of_its_spin_eV": 0.0, "distance_to_the_conduction_bottom_of_the_other_spin_eV": 0.51, "hole_mass_mₑ": 2.1, "hole_masses_by_direction_mₑ": {"in the ab plane": 2.5, "along c": 1.6}, "hole_density_of_states_mass_mₑ": 1.3, "effective_density_of_valence_states_at_300_K_per_cm3": 3.6e+19, "valence_top_at": "A", "distance_to_the_next_valence_band_of_its_spin_eV": 0.29, "distance_to_the_valence_top_of_the_other_spin_eV": 1.47}, "ground_state": {"method": "r²SCAN+U", "program": "dft", "energy_above_hull_meV_per_atom": 192, "magnetic_order": "ferromagnetic", "kind_of_order_is_decided_in_this_method": false}, "notes_on_the_results": {"notes": ["The conduction band comes within 0.02 eV of its bottom at A too.", "HSE06 puts a band edge in another valley, so the masses may differ from these.", "The gap of these bands, 0.68 eV, is well under HSE06's, 2.09, so their edges may be other states than the real ones, or have other shapes.", "The conduction band may be cerium's 4f, which r²SCAN misplaces.", "The remaining notes are on the crystal's structure and ground state.", "The ground state's moments on plutonium are the spins alone, without the orbital moments that spin–orbit coupling brings. The real moments on plutonium, and their order, may be quite different, or they may vanish.", "The gap depends on the magnetic order: on the k-points of the final runs in r²SCAN+U, an order with opposed spins at +6.5 meV per Mn or Pu atom has a gap about 0.3 eV wider than the given order's.", "A distortion to a lower symmetry strains the crystal by up to 0.4% and shifts atoms by up to 0.02 Å, which is averaged out in the structure that is given."]}, "run_times": {"this_property": ["r²SCAN+U single point with band energies, 7 runs (18 atoms, 168 k-points, spin-polarised): from 3.3 min (bands at 12 k-points) to 7.8 min (bands at 320 k-points) on 16 vCPUs (Intel Xeon), summing to 40 min.", "BoltzTraP2, band interpolation and Boltzmann transport (18 atoms, 12 bands, 524 irreducible k-points): 24 s on 4 vCPUs (AMD EPYC).", "Together these used 11 vCPU-hours."]}}